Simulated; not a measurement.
{"formula": "MnB4", "space_group": "Immm", "property": "orbital make-up of the electronic states", "method": {"name": "r²SCAN, with Löwdin's projections of the states", "program": "our DFT code", "known_error": "In our tests on 61 crystals, our DFT code and VASP agreed within 0.05 eV on a centre and 1 point on a share nine times in ten, but another choice of orbitals often changes a share by 10 to 60% of itself, and typically moves a centre by 0.1 eV, or by 0.3 for an early metal's d and 0.7 for a metal's p."}, "notes": ["Our DFT code projects the states on free atoms' orbitals, made orthogonal by Löwdin's method, and our own script averages over energy, so counts and shares are approximate.", "A shell's centre is the mean energy of the middle 80% of its filled states, over all its element's atoms, and its marks are the means around their 10% and 90% points. Its count includes its share of the bonds, so a formally empty shell has one too.", "Energies are from the Fermi level, and states are counted down to −12 eV, or −17 for B 2p. A shell may have gaps between its marks, so its centre is a mean and needn't be a level. Weight in a distant band can pull a mark far out, and the centre too.", "Densities of states are of both spins, and are converged to about 5%, except beside narrow peaks and in dips. Those at the Fermi level are averaged over about 0.1 eV, so beside a steep edge they take in its tail.", "The rest of the states lies in shells that aren't named, such as most elements' outer s, or in no orbital, as between the atoms. Most metals' empty p shells aren't projected on, so their neighbours' counts and shares take in part of that weight.", "The remaining notes are on the crystal's structure and ground state.", "A real form can lie above another if it is made at high pressure or temperature. DFT can also misrank two forms, as r²SCAN puts rutile above anatase, and hcp Co above bcc.", "r²SCAN can give a metal moments that are too large, or that the real one lacks, and can choose the wrong order."], "caution": "The crystal's structure or ground state is in some doubt; see the notes after the results.", "structure": {"cell": {"a": 2.948, "b": 4.618, "c": 5.346}, "sites": [["Mn", "2a", 0, 0, 0], ["B", "8l", 0, 0.2033, 0.3406]], "relaxed_in": "r²SCAN", "starting_structure": "a calculated one from the Materials Project"}, "values": {"filled_shells": {"Mn 3d": {"electrons_per_atom": 5.9, "centre_eV": -3.15, "lower_mark_eV": -7.0, "upper_mark_eV": -0.8}, "B 2p": {"electrons_per_atom": 2.4, "centre_eV": -6.04, "lower_mark_eV": -11.3, "upper_mark_eV": -2.6}}, "states_at_the_fermi_level_per_eV_per_atom": 0.058, "mean_states_per_eV_per_atom_in_ranges_from_the_fermi_level": {"−1.5 to 0 eV": 0.23, "−0.3 to 0 eV": 0.11, "0 to 0.3 eV": 0.05, "0 to 1.5 eV": 0.23}, "shares_at_the_fermi_level_percent": {"Mn 3d": 62, "B 2p": 35, "the rest": 3}, "states_at_the_fermi_level_per_eV_per_atom_of_its_element": {"Mn 3d": 0.18, "B 2p": 0.026}}, "ground_state": {"method": "r²SCAN", "program": "our DFT code", "energy_above_hull_meV_per_atom": 12, "magnetic_order": "antiferromagnetic"}, "notes_on_the_results": {"notes": ["Within 1.5 eV of the Fermi level the density of states, per eV and atom and averaged over about 0.1 eV, is highest (0.56) at +1.35 eV. Within 1.5 eV of the Fermi level it is lowest (0.049) at +0.20 eV.", "The remaining notes are on the crystal's structure and ground state.", "The crystal lies 12 meV per atom above another structure of this formula, one from the Materials Project in space group Pnnm."]}, "run_times": {"this_property": ["Our DFT code, r²SCAN single point with density of states (10 atoms, 672 k-points, 3,696-point k-mesh for the density of states, spin-polarised): 14 s on 16 vCPUs (AMD EPYC)."]}}